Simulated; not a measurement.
{"formula": "KCrP2O7", "space_group": "P2_1/c", "property": "effective masses", "method": {"name": "r²SCAN+U without spin–orbit coupling or phonons, as the bare bands' conductivity masses, averaged over each edge's carriers at 300 K", "program": "The DFT code and BoltzTraP2 26.3.1"}, "notes": ["A carrier's mass is the harmonic mean over directions.", "The distance to the next band is the least at one k-point, among the states within 0.1 eV of the edge.", "The moments are held in their order, which a real crystal may have lost at 300 K. Another order, even of nearly the same energy, can halve or double a heavy mass.", "Values are capped at 50 mₑ. A heavier mass is only rough, and the interpolation's noise can make it far too light.", "These masses can depend strongly on the U, and with the same U two codes differed by a quarter in one of our tests. Real carriers in such a crystal may hop as small polarons, which are left out.", "The remaining notes are on the crystal's structure and ground state.", "In our tests on oxides, the gap in r²SCAN with a U missed measured ones by 0.5 eV on average, and was about as often too wide as too narrow.", "r²SCAN+U can choose the wrong magnetic order, or give one to a crystal that really has none."], "caution": "Some of these results are doubtful; see the notes after them.", "values": {"electron_mass_mₑ": "over 50", "electron_masses_by_direction_mₑ": {"along b": 29, "at 17° from [10−1]": "over 50", "at 11° from [101]": "over 50"}, "electron_density_of_states_mass_mₑ": 26, "effective_density_of_conduction_states_at_300_K_per_cm3": 3.2e+21, "distance_to_the_next_conduction_band_of_its_spin_eV": 0.0, "hole_mass_mₑ": "over 50", "hole_masses_by_direction_mₑ": {"at 17° from the normal to the ab plane": 34, "at 17° from a": "over 50", "along b": "over 50"}, "hole_density_of_states_mass_mₑ": 17, "effective_density_of_valence_states_at_300_K_per_cm3": 1.8e+21, "distance_to_the_next_valence_band_of_its_spin_eV": 0.0}, "structure": {"cell": {"a": 7.34, "b": 9.929, "c": 8.191, "beta": 106.89}, "sites": [["K", "4e", 0.1761, 0.1774, 0.0546], ["Cr", "4e", 0.2351, 0.6002, 0.2621], ["P", "4e", 0.1322, 0.5973, 0.8321], ["P", "4e", 0.4413, 0.637, 0.6934], ["O", "4e", 0.0027, 0.5047, 0.2792], ["O", "4e", 0.0812, 0.7364, 0.7525], ["O", "4e", 0.1394, 0.5934, 0.0158], ["O", "4e", 0.3181, 0.6054, 0.515], ["O", "4e", 0.3404, 0.5595, 0.8182], ["O", "4e", 0.3585, 0.0803, 0.7641], ["O", "4e", 0.4523, 0.7144, 0.2444]], "relaxed_in": "r²SCAN+U (U = 1 eV on Cr)", "starting_structure": "a calculated one from the Materials Project"}, "ground_state": {"method": "r²SCAN+U", "program": "dft", "energy_above_hull_meV_per_atom": 0, "magnetic_order": "antiferromagnetic"}, "notes_on_the_results": {"notes": ["Electrons: 28.8 mₑ along b, 85 at 17° from [10−1] and 200 at 11° from [101], with a harmonic mean of 58. Their density-of-states mass, with all bands and valleys, is 25.5 mₑ. Two bands of one spin meet at the edge, to within 5 meV.", "Holes: 34.2 mₑ at 17° from the normal to the ab plane, 73 at 17° from a and 93 along b, with a harmonic mean of 56. Their density-of-states mass, with all bands and valleys, is 17.4 mₑ. At the edge's own wavevector, the next band of its spin lies 0.03 eV lower. Among the states within 0.1 eV of the edge, that vertical distance falls to zero.", "The magnetic cell is twice as large as the crystal's primitive cell. That folds the bands, so the next band can be the same one, brought from another wavevector.", "The interpolation failed our checks on a uniform k-mesh of 60 points, so these masses are from one of 140, with any finer points near the band edges."], "on_the_method": {"known_error": "We have no test on magnets or on bands as narrow as its electrons' and holes', whose masses depend strongly on the functional and the U, and whose real carriers often hop as small polarons."}}, "run_times": {"this_property": ["r²SCAN+U single point with band energies, 16 runs (88 atoms, 36 k-points, spin-polarised): from 60 s (bands at 2 k-points) to 8.5 min (bands at 160 k-points) on 16 vCPUs (AMD EPYC), summing to 86 min.", "BoltzTraP2, band interpolation and Boltzmann transport, 2 runs (88 atoms, 40 bands): 5 s (76 irreducible k-points) and 7 s (302 irreducible k-points) on 4 vCPUs (Intel Xeon).", "Together these used 23 vCPU-hours."]}}